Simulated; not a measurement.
{"formula": "MgInGa2", "space_group": "Cmcm", "property": "electric field gradients and quadrupole couplings", "method": {"name": "r²SCAN", "program": "dft", "known_error": "In our tests on 74 crystals, 83 quadrupole couplings of various elements lay typically 10% from the measured ones, and within 25% four times in five, though small ones can be far off."}, "notes": ["The gradients are for atoms at rest. Vzz is the tensor's principal value of largest size. A coupling is the size of eQVzz/h, for the isotope's tabulated quadrupole moment Q (Stone, IAEA, INDC(NDS)-0833, 2021).", "Spin–orbit coupling is left out, which can move the gradients at and beside In. In our tests it moved some heavy elements' by next to nothing, and Bi's in Bi₂Se₃ by over half."], "caution": "Some of these results are doubtful; see the notes after them.", "values": {"sites": {"Mg": {"Vzz_1e21_V_per_m2": -0.58, "asymmetry": 1.0, "isotope": "25Mg", "quadrupole_coupling_size_MHz": 2.78, "highest_NQR_line_MHz": 0.737}, "In": {"Vzz_1e21_V_per_m2": -3.22, "asymmetry": 0.31, "isotope": "115In", "quadrupole_coupling_size_MHz": 60.2, "highest_NQR_line_MHz": 9.95}, "Ga": {"Vzz_1e21_V_per_m2": 3.86, "asymmetry": 0.1, "Vzz_axis": "along a", "isotope": "69Ga", "quadrupole_coupling_size_MHz": 16.0, "highest_NQR_line_MHz": 8.0}}}, "structure": {"cell": {"a": 4.15, "b": 12.204, "c": 6.641}, "sites": [["Mg", "4c", 0, 0.2333, 0.25], ["In", "4c", 0, 0.9445, 0.25], ["Ga", "8f", 0, 0.3958, 0.5523]], "relaxed_in": "r²SCAN", "starting_structure": "a calculated one from the Alexandria database"}, "ground_state": {"method": "r²SCAN", "program": "dft", "energy_above_hull_meV_per_atom": 102, "magnetic_order": "none"}, "notes_on_the_results": {"notes": ["At Ga, a coarser mesh of k-points changes the gradient by 6%.", "By Löwdin's projections, Ga's p orbital along the axis of Vzz holds 0.77 electrons, and the two across it 0.82 each on average. These counts move charge from anions to cations, so they compare only between sites with like neighbours, and to about 0.03 electron. In our tests an imbalance of under 0.2 electron followed the gradient poorly.", "At Mg and In, a coarser mesh of k-points may change the gradient by up to a quarter, or by 0.04 × 10²¹ V/m² where it is small.", "Where the asymmetry is near 1, Vzz's sign and axis say little."]}, "run_times": {"this_property": ["r²SCAN single point with electric field gradients, 2 runs (8 atoms): 17 s (1,120 k-points) and 28 s (2,400 k-points) on 16 vCPUs (Intel Xeon).", "r²SCAN single point (8 atoms, 540 k-points): 50 s on 4 vCPUs (Intel Xeon).", "Together these used 15 vCPU-minutes."]}}